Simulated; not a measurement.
{"formula": "K3Na3HgF8", "space_group": "R-3m", "property": "refractive index and optical absorption", "method": {"name": "r²SCAN by independent particles, moved to HSE06's gap, without excitons, local fields, phonons or spin–orbit coupling", "program": "dft", "known_error": "In our tests on 54 crystals with direct gaps over 1.2 eV, it missed the refractive index measured below the gap by 3% on average, while Abbe numbers were about a quarter too high, and absorption near the edge was often only half the measured."}, "notes": ["If p, d or f levels of Hg form a band edge, spin–orbit coupling mixes them, which can brighten a weak or forbidden transition, though not one that parity forbids.", "The onsets rest on HSE06's gap, which is too narrow in such halides, and leave out excitons, which lower a real edge and so take back part of that error. In our tests on five, that gap lay from 1.5 eV under the measured edge of absorption to 0.3 above it.", "The remaining notes are on the crystal's structure and ground state.", "The gap of a halide in r²SCAN is typically 25 to 35% too narrow, by our tests.", "With spin–orbit coupling a gap in r²SCAN is usually too narrow, so it needn't be nearer the real one than the gap without."], "caution": "Some of these results are doubtful; see the notes after them.", "structure": {"cell": {"a": 6.892, "c": 17.953}, "sites": [["K", "9d", 0.5, 0, 0.5], ["Na", "9e", 0.5, 0, 0], ["Hg", "3a", 0, 0, 0], ["F", "6c", 0, 0, 0.2613], ["F", "18h", 0.1628, 0.8372, 0.0688]], "relaxed_in": "r²SCAN", "starting_structure": "a calculated one from the Alexandria database"}, "values": {"refractive_index_at_long_wavelengths": 1.43, "electronic_permittivity": 2.03, "refractive_index_at_589_nm": 1.44, "refractive_index_at_589_nm_by_polarisation": {"across c": 1.44, "along c": 1.43}, "birefringence_at_long_wavelengths": 0.004, "birefringence_at_589_nm": 0.005, "abbe_number": 62, "onset_of_direct_absorption_at_1_per_μm_eV": 6.28, "onset_above_band_gap_eV": 1.15, "onset_of_direct_absorption_at_10_per_μm_eV": 6.8, "direct_absorption_at_589_nm_per_μm": 0, "efficiency_of_an_ideal_solar_cell_0.5_μm_thick_by_direct_absorption_percent": 0.0}, "ground_state": {"method": "r²SCAN", "program": "dft", "energy_above_hull_meV_per_atom": 44, "magnetic_order": "none"}, "notes_on_the_results": {"notes": ["Every transition is moved up by 1.33 eV, which makes the least direct gap 5.14 eV, as in HSE06. That is also its band gap, to within 0.02 eV.", "The transition across r²SCAN's least direct gap, at Γ, is forbidden or nearly so: its Kane energy 2|p|²/m is under 0.01 eV. The first transition at that point whose mean Kane energy is 1 eV or more lies 1.13 eV higher.", "Direct absorption that is under 1 per μm, but can still matter in a thick piece, begins at the least direct gap of 5.14 eV.", "Up to 12 eV, the mean ε₂, smoothed by 0.1 eV, has peaks of 1.5 at 7.5 eV, 1.2 at 8.2 eV, 0.42 at 8.9 eV and 0.84 at 10.1 eV.", "Spin–orbit coupling, which is left out, narrows the least direct gap by 0.10 eV, and may move the onsets by as much."]}, "run_times": {"this_property": ["HSE06 single point with band energies (15 atoms, 3×3×3 k-mesh, bands at 3 k-points): 34 s on 16 vCPUs (Intel Xeon).", "r²SCAN single point with independent-particle optics (15 atoms, 4×4×4 k-mesh, 116 bands, k·p interpolation between the k-points): 50 s on 4 vCPUs (Intel Xeon).", "r²SCAN single point with independent-particle optics (15 atoms, 4×4×4 k-mesh, 1 k-point for the optics, 29 empty bands): 17 s on 4 vCPUs (Intel Xeon).", "Together these used 14 vCPU-minutes."]}}